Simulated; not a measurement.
{"formula": "NaMg4Os2H13", "space_group": "P6_3/mmc", "property": "Mössbauer parameters", "of": {"nucleus": "189Os"}, "method": {"name": "r²SCAN", "program": "dft", "known_error": "These runs use's own PAW data, which differ from the ground state's."}, "notes": ["The parameters are for atoms at rest. Velocities are for the γ ray of 36.2 keV. The coupling is eQVzz, for the ground level's tabulated quadrupole moment Q of +860 mb (Stone, IAEA, INDC(NDS)-0833, 2021).", "The isomer shift is against a source of ¹⁸⁹Ir, from the density at the nucleus by a straight line that is fitted to the measured shifts of 5 sites. So few sites, none of them in an alloy, make the known error itself unsure, and three of them are complex ions, which we calculated in salts of our own choice. We haven't compared this nucleus's calculated couplings with measured ones.", "Spin–orbit coupling is left out, which can move the gradients at and beside Os. In our tests it moved some heavy elements' by next to nothing, and Bi's in Bi₂Se₃ by over half.", "The remaining notes are on the crystal's structure and ground state.", "The gap in r²SCAN is typically 20 to 30% too narrow, by our tests.", "With spin–orbit coupling a gap in r²SCAN is usually too narrow, so it needn't be nearer the real one than the gap without."], "structure": {"cell": {"a": 4.679, "c": 19.351}, "sites": [["Na", "2c", "1/3", "2/3", 0.25], ["Mg", "4e", 0, 0, 0.1445], ["Mg", "4f", "1/3", "2/3", 0.5494], ["Os", "4f", "1/3", "2/3", 0.0991], ["H", "2b", 0, 0, 0.25], ["H", "12k", 0.164, 0.328, 0.0489], ["H", "12k", 0.4984, 0.9968, 0.6512]], "relaxed_in": "r²SCAN", "starting_structure": "a guess, made by putting other elements into another crystal's structure, and relaxing or resizing it with learned potentials"}, "values": {"sites": {"Os": {"isomer_shift_mm_per_s": 0.02, "quadrupole_coupling_mm_per_s": 1.19, "Vzz_1e21_V_per_m2": 1.67, "asymmetry": 0, "Vzz_axis": "along c"}}}, "ground_state": {"method": "r²SCAN", "program": "dft", "energy_above_hull_meV_per_atom": 0, "magnetic_order": "none"}, "notes_on_the_results": {"notes": ["By Löwdin's projections in the DFT code, Os's d orbitals hold 7.65 electrons, and dxy + dx²−y² − (dxz + dyz)/2 − dz² is +0.01, with z along the axis of Vzz. These counts move charge from anions to cations, so they compare only between sites with like neighbours, and to about 0.03 electron. A positive imbalance makes Vzz more positive, but uneven p orbitals, which aren't counted, often outweigh it."]}, "run_times": {"this_property": ["r²SCAN single point with electric field gradients (40 atoms, 128 k-points): 48 s on 4 vCPUs (Intel Xeon).", "r²SCAN single point (40 atoms, 128 k-points): 5 s on 16 vCPUs (AMD EPYC).", "Together these used 4.5 vCPU-minutes."]}}